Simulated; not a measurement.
{"formula": "Ba9La3Mg5Nb7O36", "space_group": "Pmm2", "property": "orbital make-up of the electronic states", "method": {"name": "r²SCAN, with Löwdin's projections of the states", "program": "our DFT code", "known_error": "In our tests on 61 crystals, our DFT code and VASP agreed within 0.05 eV on a centre and 1 point on a share nine times in ten, but another choice of orbitals often changes a share by 10 to 60% of itself, and typically moves a centre by 0.1 eV, or by 0.3 for an early metal's d and 0.7 for a metal's p."}, "notes": ["Our DFT code projects the states on free atoms' orbitals, made orthogonal by Löwdin's method, and our own script averages over energy, so counts and shares are approximate.", "A shell's centre is the mean energy of the middle 80% of its filled states, over all its element's atoms, and its marks are the means around their 10% and 90% points. Its count includes its share of the bonds, so a formally empty shell has one too.", "What a shell has below the lowest energy that is counted, as in the 2s bands of N, O and F, is left out, so its count can be short.", "Energies are from the valence-band top, and states are counted down to −12 eV, or −17 for Ba 5p. A shell may have gaps between its marks, so its centre is a mean and needn't be a level. Weight in a distant band can pull a mark far out, and the centre too.", "The shares of the highest filled and the lowest empty state are means over any states that are degenerate with them. Those within 0.3 eV can differ, since a flatter band nearby can outweigh that state.", "The rest of the states lies in shells that aren't named, such as most elements' outer s, or in no orbital, as between the atoms. Most metals' empty p shells aren't projected on, so their neighbours' counts and shares take in part of that weight.", "The empty d shell of Ba is projected on for the shares, and not for the counts.", "The d shells of Ba and La are wide enough to take in part of the neighbours' states, so their weight in the filled states can be too high.", "The f shell of La is empty in the free atom, so its count is mixed in from other states, and its weight in the filled states depends much on the projection.", "These states are calculated without spin–orbit coupling, which would split Ba 5p.", "The remaining notes are on the crystal's structure and ground state.", "In a wide-gap oxide of Ti, V, Nb, Ta, Mo or W, the gap in r²SCAN is typically 0 to 15% below the measured edge of absorption, by our tests."], "structure": {"cell": {"a": 5.739, "b": 17.239, "c": 8.179}, "sites": [["Ba", "1a", 0, 0, 0.005], ["Ba", "1a", 0, 0, 0.4915], ["Ba", "1d", 0.5, 0.5, 0.0001], ["Ba", "2g", 0, 0.3372, 0.5004], ["Ba", "2h", 0.5, 0.1706, 0.49], ["Ba", "2h", 0.5, 0.1705, 0.0042], ["La", "1d", 0.5, 0.5, 0.5386], ["La", "2g", 0, 0.3297, 0.0346], ["Mg", "1b", 0, 0.5, 0.2473], ["Mg", "2g", 0, 0.1654, 0.2507], ["Mg", "2h", 0.5, 0.3347, 0.7507], ["Nb", "1b", 0, 0.5, 0.7508], ["Nb", "1c", 0.5, 0, 0.2438], ["Nb", "1c", 0.5, 0, 0.7456], ["Nb", "2g", 0, 0.1748, 0.7492], ["Nb", "2h", 0.5, 0.3374, 0.247], ["O", "1b", 0, 0.5, 0.4989], ["O", "1b", 0, 0.5, 0.9861], ["O", "1c", 0.5, 0, 0.5054], ["O", "1c", 0.5, 0, 0.9986], ["O", "2g", 0, 0.1648, 0.5111], ["O", "2g", 0, 0.1699, 0.9907], ["O", "2h", 0.5, 0.334, 1.0008], ["O", "2h", 0.5, 0.3412, 0.4863], ["O", "4i", 0.246, 0.4134, 0.2316], ["O", "4i", 0.2435, 0.2494, 0.7501], ["O", "4i", 0.2473, 0.2558, 0.2378], ["O", "4i", 0.255, 0.0814, 0.7524], ["O", "4i", 0.2522, 0.4213, 0.7356], ["O", "4i", 0.2594, 0.0808, 0.2516]], "relaxed_in": "r²SCAN", "starting_structure": "a calculated one from the Alexandria database"}, "values": {"filled_shells": {"Ba 5p": {"electrons_per_atom": 5.9, "centre_eV": -10.35, "lower_mark_eV": -10.7, "upper_mark_eV": -8.8}, "La 5d": {"electrons_per_atom": 1.1, "centre_eV": -2.42, "lower_mark_eV": -4.1, "upper_mark_eV": -1.0}, "La 4f": {"electrons_per_atom": 0.2, "centre_eV": -1.51, "lower_mark_eV": -3.3, "upper_mark_eV": -0.4}, "Nb 4d": {"electrons_per_atom": 2.6, "centre_eV": -3.43, "lower_mark_eV": -4.8, "upper_mark_eV": -2.3}, "O 2p": {"electrons_per_atom": 5.1, "centre_eV": -1.91, "lower_mark_eV": -3.9, "upper_mark_eV": -0.5}}, "shares_within_0.3_eV_of_the_valence_band_top_percent": {"O 2p": 95, "Ba 5d": 2, "La 5d": 1, "La 4f": 1, "the rest": 2}, "shares_within_0.3_eV_of_the_conduction_band_bottom_percent": {"Nb 4d": 72, "O 2p": 20, "Ba 5d": 4, "La 5d": 1, "La 4f": 1, "the rest": 3}, "shares_of_the_highest_filled_state_percent": {"O 2p": 97, "La 4f": 1, "the rest": 1}, "shares_of_the_lowest_empty_state_percent": {"Nb 4d": 75, "O 2p": 15, "Ba 5d": 5, "La 5d": 1, "La 4f": 1, "the rest": 3}}, "ground_state": {"method": "r²SCAN", "program": "our DFT code", "energy_above_hull_meV_per_atom": 30, "magnetic_order": "none"}, "notes_on_the_results": {"notes": ["The highest energy at which Ba 5p holds most of the states is −9.87 eV, and the next band begins 4.50 eV above that."]}, "run_times": {"this_property": ["Our DFT code, r²SCAN single point with density of states, 2 runs (60 atoms, 45 k-points, 280-point k-mesh for the density of states): 16 min each on 16 vCPUs (Intel Xeon).", "Of these, the runs added for the analysis of the shells (methods run: r²SCAN) used 4.3 vCPU-hours.", "Of these, the runs added for the analysis of the band edges (methods run: r²SCAN) used 4.2 vCPU-hours.", "A calculation may also rest on runs that weren't added for it."]}}